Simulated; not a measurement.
{"formula": "CaAlTeO6", "space_group": "P-31c", "property": "plasma frequency and Fermi velocity", "method": {"name": "r²SCAN", "program": "The DFT code and BoltzTraP2 26.3.1", "known_error": "In our tests on 28 metals, its plasma frequencies missed the measured ones by 13% in the median and were mostly too high, most of all in the magnets Fe and FeSn, at 1.7 and 2.6 times the measured."}, "notes": ["BoltzTraP2 interpolated the bands from 826 irreducible k-points. The sums over the Fermi surface are at 300 K, without spin–orbit coupling. The plasma frequency is Drude's, unscreened. All electrons are taken to have one mean free path λ, which isn't calculated. Correlations that make electrons heavier are left out.", "These are the figures of the magnetic order that is given, and can change much with that order.", "The remaining notes are on the crystal's structure and ground state.", "Without a U, r²SCAN can turn an insulating oxide or halide with moments into a metal.", "r²SCAN can give a metal moments that are too large, or that the real one lacks, and can choose the wrong order."], "values": {"plasma_frequency_eV": 1.0, "rms_fermi_velocity_1e5_m_per_s": 0.94, "resistivity_times_mean_free_path_1e-16_ohm_m2": 49.8, "lowest_plasma_frequency_eV": 0.8, "highest_plasma_frequency_eV": 1.3, "resistivity_times_mean_free_path_along_best_axis_1e-16_ohm_m2": 30.0, "resistivity_times_mean_free_path_along_worst_axis_1e-16_ohm_m2": 74.1, "spin_polarisation_of_current_percent": -100}, "structure": {"cell": {"a": 5.073, "c": 9.941}, "sites": [["Ca", "2b", 0, 0, 0], ["Al", "2c", "1/3", "2/3", 0.25], ["Te", "2d", "2/3", "1/3", 0.25], ["O", "12i", 0.002, 0.369, 0.1454]], "relaxed_in": "r²SCAN", "starting_structure": "a calculated one from the Alexandria database"}, "ground_state": {"method": "r²SCAN", "program": "dft", "energy_above_hull_meV_per_atom": 138, "magnetic_order": "ferromagnetic"}, "notes_on_the_results": {"notes": ["The plasma frequency is 0.80 eV in the ab plane and 1.30 along c, with a root mean square of 1.00.", "The resistivity times λ is 74.1 × 10⁻¹⁶ Ω m² in the ab plane and 30.0 along c, with a harmonic mean of 49.8.", "The mean plasma frequency is 0.00 eV for the majority spin and 1.00 eV for the minority spin, which add in squares. In these sums the two spins have 0.00 and 0.53 states per eV and atom. With one relaxation time, the current's spin polarisation is 100%, in favour of the minority spin."]}, "run_times": {"this_property": ["r²SCAN single point with band energies, 8 runs (18 atoms, 500 k-points, spin-polarised): from 17 s (bands at 50 k-points) to 32 s (bands at 320 k-points) on 16 vCPUs (AMD EPYC), summing to 3.5 min.", "BoltzTraP2, band interpolation and Boltzmann transport, 4 runs (18 atoms, 9 bands): from 3 s (50 irreducible k-points) to 7 s (826 irreducible k-points) on 4 vCPUs (AMD EPYC), summing to 18 s.", "Together these used 58 vCPU-minutes."]}}